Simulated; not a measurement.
{"reaction": "GeMe2Cl2 → GeMe2Cl + Cl", "what": "Loss of Cl from dichlorodimethylgermane as a radical, in the gas", "ligands": {"Me": "methyl"}, "about": "Each species is calculated as one uncharged molecule in vacuum, in its lowest form found, whatever its form in a real solid, liquid or vapour. Molecules are chosen to fill series, and some have never been made.", "series": ["Loss of Cl from MMe2Cl2 as a radical, in the gas", "Loss of X from GeMe2X2 as a radical, in the gas", "Loss of Cl from GeCl2Z2 as a radical, in the gas", "Loss of Cl from GeClₙMe₄₋ₙ as a radical, in the gas"], "method": {"program": "The DFT code, in Gaussian basis sets, with all electrons and scalar relativity (X2C).", "structures": "Shapes, conformers and spins were searched with the learned potential OrbMol-v2. The lowest few of each spin were then relaxed in PBE0-D3(BJ), which also gave the harmonic vibrations. That used x2c-TZVPPall on C and H, and the energies' basis on other atoms.", "energies": "Single points on those structures, each with a search for lower electronic states, in x2c-TZVPPall (quadruple zeta from K on) with added diffuse functions, and with no counterpoise correction. Open shells are unrestricted, and so is a singlet where that lowers it. Each species has the spin that is lowest in ωB97M-V, which is the main method. ωB97M(2) is a double hybrid.", "CCSD(T)": "On restricted Hartree–Fock orbitals, in x2c-TZVPPall, plus MP2's change on going to x2c-QZVPPall with added diffuse functions. Hf to Hg instead have cc-pwCVTZ-PP and cc-pwCVQZ-PP, with core potentials. The valence is correlated, with any shells just under it, and the rest is frozen. It isn't extrapolated to a complete basis.", "thermal_terms": "An ideal gas at 1 bar, of rigid rotors with PBE0-D3(BJ)'s unscaled harmonic vibrations. The entropy of modes under about 100 cm⁻¹ is damped by Grimme's formula. Only one conformer counts, so entropies and free energies of floppy molecules are rough. All the methods share these terms, and the spin–orbit shift.", "charges_and_bond_orders": "Intrinsic charges and spin populations come from the DFT code's own form of intrinsic atomic orbitals, and bond orders are Wiberg–Mayer indices in similar orbitals.", "spin_orbit_coupling": "Only degenerate radicals' first-order lowering is counted, from their PBE0 orbitals, or for a free atom from the DFT code's built-in PBE atom."}, "check_against_measurements": "On 36 measured main-group bond enthalpies (nearly all to H, halogens or alkyls, and none of them to Ga or In), ωB97M-V is off by a mean of 10 kJ/mol (3.1%), and passes the marks that were set beforehand. Its changes between like molecules are 18% off, and 40 of the 40 clear ones have the right sign. The other methods' mean errors are PBE0-D3(BJ) 4.7% on 39, r²SCAN-D4 5.4% on 39, ωB97M(2) 3.3%, CCSD(T) 3.3% on 38. Cases that the two ωB97M functionals were probably fitted to don't count for those.", "check_of_the_search": "Of 139 random reactions that were searched again, with 2.5 times the effort and other random starts, 0 of 263 species and 2 of 32 saddles came out over 4 kJ/mol lower. The largest fall in a barrier was 41 kJ/mol (13%). The reaction enthalpies moved by a mean of 0.1 kJ/mol (0.04%). That leaves out 1 whose repeat hadn't ended.", "products_less_reactants": {"enthalpy_at_298_K_kJ_per_mol": {"ωB97M-V": 416.3, "PBE0-D3(BJ)": 412.3, "r²SCAN-D4": 410.8, "ωB97M(2)": 420.3, "CCSD(T)": 415.1}, "agreement": "The 5 values agree on its sign. They span 9 kJ/mol, or 2% of ωB97M-V's.", "its_parts_kJ_per_mol": {"ωB97M-V electronic energy": 424.2, "spin–orbit shift": -3.7, "PBE0-D3(BJ) zero-point energy": -6.8, "heating to 298 K": 2.6}, "PBE0-D3(BJ)_entropy_at_298_K_J_per_mol_K": 144, "ωB97M-V_Gibbs_energy_at_1_bar_kJ_per_mol": {"298 K": 373, "500 K": 344, "700 K": 315}, "D3(BJ)_dispersion's_part_of_PBE0's_value_kJ_per_mol": 6.9}, "the_broken_bond_in_PBE0-D3(BJ)": {"ligand": "Cl", "distances_Å": {"Ge–Cl": 2.157}, "bond_order": 0.86, "relaxed_force_constant_N_per_m": 234, "ligand's_intrinsic_charge_e": -0.34, "ligand's_Bader_charge_e": -0.58, "electronic_energy_to_part_the_unrelaxed_fragments_kJ_per_mol": 424, "their_relaxation_afterwards_kJ_per_mol": {"the rest": -5, "the ligand": 0}}, "ceilings_on_the_rate": {"method": "A rough ceiling, as no path was searched: the equilibrium constant, times the rate at which the two products would rejoin if every collision of hard spheres 5 Å across did so, and at most kT/h. A barrier to rejoining, a change of spin or the need to line up makes the real rate lower, perhaps by powers of ten. It's the forward rate alone, in the high-pressure limit, so a small molecule at a reactor's pressure can be far slower, and a surface far faster. The rates aren't checked against measurements, and an error of 10 kJ/mol changes one 8-fold at 300 °C. The methods share their entropies, whose error can be tenfold too, and isn't in the spread.", "200 °C": {"log10_of_the_rate_per_s": {"ωB97M-V": -28.5, "PBE0-D3(BJ)": -28.1, "r²SCAN-D4": -27.9, "ωB97M(2)": -29.0, "CCSD(T)": -28.4}, "spread_across_methods_in_powers_of_ten": 1.0, "in_ωB97M-V": {"set_by": "the products' parting", "ΔH_kJ_per_mol": 417, "log10_of_the_prefactor_of_exp(−ΔH/RT)_per_s": 17.4}}, "300 °C": {"log10_of_the_rate_per_s": {"ωB97M-V": -20.6, "PBE0-D3(BJ)": -20.2, "r²SCAN-D4": -20.0, "ωB97M(2)": -20.9, "CCSD(T)": -20.4}, "spread_across_methods_in_powers_of_ten": 0.9, "in_ωB97M-V": {"set_by": "the products' parting", "ΔH_kJ_per_mol": 417, "log10_of_the_prefactor_of_exp(−ΔH/RT)_per_s": 17.4}}, "400 °C": {"log10_of_the_rate_per_s": {"ωB97M-V": -14.9, "PBE0-D3(BJ)": -14.6, "r²SCAN-D4": -14.5, "ωB97M(2)": -15.2, "CCSD(T)": -14.8}, "spread_across_methods_in_powers_of_ten": 0.7, "in_ωB97M-V": {"set_by": "the products' parting", "ΔH_kJ_per_mol": 417, "log10_of_the_prefactor_of_exp(−ΔH/RT)_per_s": 17.4}}}, "species": [{"species": "GeMe2Cl2", "name": "dichlorodimethylgermane", "formula": "C2H6Cl2Ge", "spin": "singlet", "starts_relaxed": {"by the learned potential": 16, "by DFT, until clearly higher": 1}, "in_PBE0-D3(BJ)": {"bonds_to_the_centre": [{"ligand": "Me", "count": 2, "distances_Å": {"Ge–C": 1.927}, "bond_order": 0.9, "relaxed_force_constant_N_per_m": 274, "ligand's_intrinsic_charge_e": -0.2}, {"ligand": "Cl", "count": 2, "distances_Å": {"Ge–Cl": 2.157}, "bond_order": 0.86, "relaxed_force_constant_N_per_m": 234, "ligand's_intrinsic_charge_e": -0.34}], "angles_degrees": {"C–Ge–C": [118], "C–Ge–Cl": [108], "Cl–Ge–Cl": [106]}, "centre's_charge_e": {"intrinsic": 1.07, "Bader": 1.77}, "dipole_moment_D": 3.22, "highest_filled_level_eV": -8.49, "orbital_gap_eV": 7.95, "zero_point_energy_kJ_per_mol": 200.5, "entropy_at_298_K_J_per_mol_K": 378, "strongest_harmonic_infrared_bands_[cm⁻¹,km/mol]": [[400, 35], [412, 85], [641, 20], [836, 60], [862, 44]], "atoms_Å": "Ge 0.000 0.000 0.000; C 0.908 -0.071 -1.698; H 0.213 -0.402 -2.469; H 1.290 0.919 -1.947; H 1.736 -0.773 -1.628; C -1.524 1.166 0.172; H -1.217 2.194 -0.021; H -1.920 1.089 1.183; H -2.291 0.869 -0.543; Cl 1.442 0.569 1.500; Cl -0.639 -2.000 0.494"}}, {"species": "GeMe2Cl", "name": "chlorodimethylgermanium", "formula": "C2H6ClGe", "spin": "doublet", "⟨S²⟩_in_ωB97M-V": 0.752, "starts_relaxed": {"by the learned potential": 16, "by DFT, until clearly higher": 1}, "in_PBE0-D3(BJ)": {"bonds_to_the_centre": [{"ligand": "Me", "count": 2, "distances_Å": {"Ge–C": 1.956}, "bond_order": 0.94, "relaxed_force_constant_N_per_m": 235, "ligand's_intrinsic_charge_e": -0.2}, {"ligand": "Cl", "count": 1, "distances_Å": {"Ge–Cl": 2.181}, "bond_order": 0.91, "relaxed_force_constant_N_per_m": 214, "ligand's_intrinsic_charge_e": -0.35}], "angles_degrees": {"C–Ge–C": [113], "C–Ge–Cl": [106]}, "centre's_charge_e": {"intrinsic": 0.75, "Bader": 1.23}, "centre's_intrinsic_spin_population": 0.76, "dipole_moment_D": 2.77, "highest_filled_level_eV": -5.99, "orbital_gap_eV": 3.22, "zero_point_energy_kJ_per_mol": 193.7, "entropy_at_298_K_J_per_mol_K": 357, "strongest_harmonic_infrared_bands_[cm⁻¹,km/mol]": [[388, 57], [557, 14], [596, 26], [797, 23], [849, 36]], "atoms_Å": "Ge 0.000 0.000 0.000; C 0.931 0.114 -1.717; H 0.242 -0.133 -2.525; H 1.295 1.135 -1.843; H 1.774 -0.575 -1.731; C -1.432 1.322 0.170; H -1.008 2.314 0.006; H -1.867 1.275 1.167; H -2.203 1.125 -0.575; Cl 1.478 0.526 1.516"}}, {"species": "Cl", "name": "chlorine atom", "formula": "Cl", "smiles": "[Cl]", "spin": "doublet", "⟨S²⟩_in_ωB97M-V": 0.752}], "run_times": ["search over shapes, conformers and spins, with the learned potential OrbMol-v2, 2 runs (10 to 11 atoms): 25 to 35 s each on 4 vCPUs (AMD EPYC).", "PBE0-D3(BJ) relaxations and vibrations, in the DFT code, 3 runs (1 to 11 atoms): 5 to 187 s each on 4 vCPUs (AMD EPYC, Intel Xeon).", "single points in four functionals, with PBE0's charges and bond orders, in the DFT code, 3 runs (1 to 11 atoms): 7 to 82 s each on 4 vCPUs (AMD EPYC, Intel Xeon).", "CCSD(T) in a triple-zeta basis, and MP2 in a quadruple-zeta one, in the DFT code (11 atoms): 54 s on 16 vCPUs (AMD EPYC).", "CCSD(T) in a triple-zeta basis, and MP2 in a quadruple-zeta one, in the DFT code (10 atoms): 142 s on 8 vCPUs (AMD EPYC).", "CCSD(T) in a triple-zeta basis, and MP2 in a quadruple-zeta one, in the DFT code (1 atoms): 4 s on 4 vCPUs (AMD EPYC).", "PBE0-D3(BJ) single points of the two unrelaxed fragments, in the DFT code (10 atoms): 10 s on 4 vCPUs (AMD EPYC)."]}